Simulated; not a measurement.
{"formula": "Ba2MnCrO6", "space_group": "C2/m", "property": "orbital make-up of the electronic states", "method": {"name": "r²SCAN+U (U = 1.7 eV on Mn and 1 eV on Cr), with Löwdin's projections of the states", "program": "our DFT code", "known_error": "In our tests on eleven compounds of Cr to Ni, VASP's U, which acts on other orbitals than our DFT code's, gave the d states 1 to 9 points more of the valence edge, in one made the lowest empty state another band's, and moved the d states' centre up by up to 0.4 eV and the anion's p down by up to 0.6 in the five where those were compared, while another choice of orbitals often changes a share by 10 to 60% of itself."}, "notes": ["Our DFT code projects the states on free atoms' orbitals, made orthogonal by Löwdin's method, and our own script averages over energy, so counts and shares are approximate.", "A shell's centre is the mean energy of the middle 80% of its filled states, over all its element's atoms, and its marks are the means around their 10% and 90% points. Its count includes its share of the bonds, so a formally empty shell has one too.", "What a shell has below the lowest energy that is counted, as in the 2s bands of N, O and F, is left out, so its count can be short.", "Energies are from the valence-band top, and states are counted down to −12 eV, or −17 for Ba 5p. A shell may have gaps between its marks, so its centre is a mean and needn't be a level. Weight in a distant band can pull a mark far out, and the centre too.", "The U lowers the filled states of the shell that it acts on and raises the empty ones, so these figures depend on its size.", "The shares of the highest filled and the lowest empty state are means over any states that are degenerate with them. Those within 0.3 eV can differ, since a flatter band nearby can outweigh that state.", "The rest of the states lies in shells that aren't named, such as most elements' outer s, or in no orbital, as between the atoms. Most metals' empty p shells aren't projected on, so their neighbours' counts and shares take in part of that weight.", "The empty d shell of Ba is projected on for the shares, and not for the counts.", "The d shell of Ba is wide enough to take in part of the neighbours' states, so its weight in the filled states can be too high.", "These states are calculated without spin–orbit coupling, which would split Ba 5p.", "The remaining notes are on the crystal's structure and ground state.", "In our tests on oxides, the gap in r²SCAN with a U missed measured ones by 0.5 eV on average, and was about as often too wide as too narrow.", "r²SCAN+U can choose the wrong magnetic order, or give one to a crystal that really has none.", "With a U, an order of the d orbitals can distort a crystal far more than it really does."], "caution": "The crystal's structure or ground state is in some doubt; see the notes after the results.", "structure": {"cell": {"a": 9.979, "b": 5.701, "c": 4.827, "beta": 91.67}, "sites": [["Ba", "4i", 0.3322, 0, 0.245], ["Mn", "2a", 0, 0, 0], ["Cr", "2c", 0, 0, 0.5], ["O", "4i", 0.1502, 0, 0.7704], ["O", "8j", 0.0731, 0.224, 0.2583]], "relaxed_in": "r²SCAN+U (U = 1.7 eV on Mn and 1 eV on Cr)", "starting_structure": "a calculated one from the Alexandria database"}, "values": {"filled_shells": {"Ba 5p": {"electrons_per_atom": 5.9, "centre_eV": -11.19, "lower_mark_eV": -11.4, "upper_mark_eV": -10.4}, "Mn 3d": {"electrons_per_atom": 4.8, "centre_eV": -4.09, "lower_mark_eV": -5.8, "upper_mark_eV": -1.4}, "Cr 3d": {"electrons_per_atom": 4.0, "centre_eV": -3.21, "lower_mark_eV": -5.3, "upper_mark_eV": -0.3}, "O 2p": {"electrons_per_atom": 5.1, "centre_eV": -2.71, "lower_mark_eV": -4.8, "upper_mark_eV": -0.9}}, "shares_within_0.3_eV_of_the_valence_band_top_percent": {"O 2p": 49, "Cr 3d": 45, "Ba 5d": 2, "Mn 3d": 1, "the rest": 3}, "shares_within_0.3_eV_of_the_conduction_band_bottom_percent": {"Cr 3d": 68, "O 2p": 22, "Mn 3d": 5, "Ba 5d": 2, "the rest": 3}, "shares_of_the_highest_filled_state_percent": {"Cr 3d": 48, "O 2p": 48, "Ba 5d": 2, "the rest": 2}, "shares_of_the_lowest_empty_state_percent": {"Cr 3d": 73, "O 2p": 14, "Mn 3d": 7, "Ba 5d": 3, "the rest": 3}, "other_spins_edge_below_the_valence_band_top_eV": 0.61, "other_spins_edge_above_the_conduction_band_bottom_eV": 1.24, "top_and_bottom_have_opposite_spins": false}, "ground_state": {"method": "r²SCAN+U", "program": "our DFT code", "energy_above_hull_meV_per_atom": 53, "magnetic_order": "ferrimagnetic", "kind_of_order_is_decided_in_this_method": false}, "notes_on_the_results": {"notes": ["The highest energy at which Ba 5p holds most of the states is −10.90 eV, and the next band begins 4.45 eV above that.", "The remaining notes are on the crystal's structure and ground state.", "The crystal's relaxation began in space group P-3m1 with 10 atoms in the primitive cell, and didn't keep that symmetry.", "The magnetic order is undecided, since the states that were compared may fill their orbitals differently.", "Against the structure on which the magnetic orders were first compared, the lowest one's relaxation strains the crystal by up to 1.8% and shifts atoms by up to 0.09 Å.", "The electrons with a U may settle in several states, and this is the lowest that a search found in this cell."]}, "run_times": {"this_property": ["Our DFT code, r²SCAN+U single point with density of states, 2 runs (20 atoms, 6×6×6 k-mesh, 12×12×12 k-mesh for the density of states, spin-polarised): 3.7 to 3.8 min each on 16 vCPUs (AMD EPYC).", "Of these, the runs added for the analysis of the shells (methods run: r²SCAN+U) used 61 vCPU-minutes.", "Of these, the runs added for the analysis of the band edges (methods run: r²SCAN+U) used 60 vCPU-minutes.", "A calculation may also rest on runs that weren't added for it."]}}